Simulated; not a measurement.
{"guest": "Mo", "face": "ε-TaN(10-11)", "about": "Mo in place of Ta, from the face inwards. That bears on whether it gathers at the face of a growing film of TaN, or is buried in it. The face was cut from the crystal with a = 5.21, c = 2.91 Å, with N outermost.", "method": "Plane-wave PAW DFT in VASP 6.6.1, with its usual datasets at 450 eV. rev-vdW-DF2 made the structures, from the proposals of the learned potential PET-MAD. RPBE, BEEF-vdW and r²SCAN+rVV10 are single points on those, with all lengths scaled to each one's own lattice. The face is an ideal one, in a small cell with no other defect, and energies are electronic unless they say otherwise. The slab is Ta45N45, 11.6 Å thick with its lowest 33 atoms held, in a cell of 0.84 nm² by 25.2 Å. Its k-mesh is 2×2 shifted for structures and 4×4 shifted for energies, which are extrapolated from a Gaussian smearing of 0.2 eV, and have a dipole correction. The slab's runs have no spin, and each state was tested for a magnet from one start in rev-vdW-DF2. Against rev-vdW-DF2's, lengths are +0.8% in RPBE, +0.4% in BEEF-vdW, -0.2% in r²SCAN+rVV10. The guest is counted from solid Mo, and the atom that it replaces from solid Ta, which needn't be in equilibrium with this compound.", "search": "One Ta atom was replaced in each of 4 of its planes, which belong to 2 unlike sublattices. Energies are compared within each. At each site, PET-MAD relaxed 32 starts up to 1.5 Å off the site, and DFT the lowest one or two that stayed within 2.4 Å of it and left the other atoms on theirs. Any structure in which whole planes of the film had slid was set aside, even if lower, since these values are for the unfaulted film. The guest may be lower between the atoms, on top of the face, or where a neighbour has filled the site, none of which is sought here, and nor is any barrier.", "known_errors": ["Our check against measurements, mostly quoted ones, had only lone atoms in pure metals, with no halogen and only two on a lattice site. It added the interstitials' zero-point energies. For the deepest H's energy against the enthalpy of solution in the bulk, in 14 cases (H), rev-vdW-DF2 was off by a mean 0.11 eV (24% of their mean size), and by 21% in the changes between them, which met our mark. The first figure is 42% in RPBE, 52% in BEEF-vdW and 23% in r²SCAN+rVV10. For the face's state against the deepest, beside the enthalpy of segregation, in 15 cases (C, S, Si and H), rev-vdW-DF2 was off by a mean 0.29 eV (23% of their mean size), and by 56% in the changes between them, which missed our mark. The first figure is 25% in RPBE, 25% in BEEF-vdW and 30% in r²SCAN+rVV10. Those on a lattice site were off by 0.70 eV (50%) and 0.75 eV (79%), against measurements that we had marked beforehand as weak.", "In random samples, the differences between a case's states and tops moved by a mean 0.01 eV (1% of their mean size) and at most 0.10 eV, in 174 cases, with two more k-points each way in rev-vdW-DF2. Lone atoms' formation energies then moved by a mean 0.01 eV (1% of their mean size) and at most 0.14 eV, in 171 cases. The Bader charges' grid wasn't tested.", "Our DFT code, a second code with its own datasets, differed on the energies between states and tops by a mean 0.02 eV (1% of their mean size) and at most 0.14 eV, in 122 cases, and in r²SCAN+rVV10 by a mean 0.02 eV (1% of their mean size) and at most 0.15 eV, in 122 cases. It didn't repeat the formation energies.", "On lattice sites, a larger slab moved those differences in rev-vdW-DF2 by a mean 0.11 eV (13% of their mean size) and at most 0.53 eV, in 18 cases, and the formation energies by a mean 0.09 eV (5% of their mean size) and at most 0.59 eV, in 20 cases.", "Between the atoms, a larger slab moved those differences in rev-vdW-DF2 by a mean 0.08 eV (4% of their mean size) and at most 0.37 eV, in 9 cases, and the formation energies by a mean 0.05 eV (4% of their mean size) and at most 0.20 eV, in 9 cases.", "With three times the starts, on the same potential, 1 of 119 states and 1 of 15 tops were new or over 0.05 eV lower."], "sites": [{"site_under_the_outermost_atoms_Å": 0.6, "sublattice": "A", "the_guest_lies": "in the site", "formation_energy_eV": {"rev-vdW-DF2": 1.05, "RPBE": 1.01, "BEEF-vdW": 1.0, "r²SCAN+rVV10": 1.17, "range": "0.17 eV, 16% of their mean size", "signs": "agree"}, "energy_over_that_at_3.7_Å_eV": {"rev-vdW-DF2": -0.96, "RPBE": -0.98, "BEEF-vdW": -1.0, "r²SCAN+rVV10": -0.97, "range": "0.04 eV, 4% of their mean size", "signs": "agree"}, "in_rev-vdW-DF2": {"move_off_the_site_Å": 0.08, "height_over_the_clean_face's_outermost_atoms_Å": -0.63, "nearest_neighbours_Å": {"N": [1.96, 2.04, 2.13, 2.22], "Ta": [2.8, 2.94, 2.94, 3.14, 3.15]}, "bader_charge_e": 1.06, "largest_move_of_a_film_atom_Å": 0.06, "it_and_its_neighbours_Å": "Mo 0.00 0.00 -0.63; N 0.14 1.87 -0.05; N -0.76 0.72 -2.39; N 0.94 -1.50 -1.82; N -1.69 -1.43 -0.84; Ta -0.95 -1.38 -2.88; Ta 2.84 -0.46 -1.22; Ta -1.46 2.48 -1.23; Ta 0.94 1.34 -3.31; Ta 1.79 2.59 -0.88"}}, {"site_under_the_outermost_atoms_Å": 0.9, "sublattice": "B", "the_guest_lies": "in the site", "formation_energy_eV": {"rev-vdW-DF2": 1.2, "RPBE": 1.19, "BEEF-vdW": 1.2, "r²SCAN+rVV10": 1.37, "range": "0.18 eV, 15% of their mean size", "signs": "agree"}, "energy_over_that_at_3.3_Å_eV": {"rev-vdW-DF2": -0.03, "RPBE": -0.01, "BEEF-vdW": -0.03, "r²SCAN+rVV10": 0.03, "range": "0.06 eV, of values near zero", "signs": "too near zero to tell"}, "in_rev-vdW-DF2": {"move_off_the_site_Å": 0.07, "height_over_the_clean_face's_outermost_atoms_Å": -0.95, "nearest_neighbours_Å": {"N": [1.95, 2.01, 2.06], "Ta": [2.77, 3.14, 3.18]}, "bader_charge_e": 0.99, "largest_move_of_a_film_atom_Å": 0.08, "it_and_its_neighbours_Å": "Mo 0.00 0.00 -0.95; N -1.63 -0.61 -0.06; N 1.74 -1.01 -0.85; N 0.04 1.86 -1.83; Ta -0.83 -1.19 -3.30; Ta -1.81 -2.54 -0.56; Ta 1.06 -2.99 -1.22"}}, {"site_under_the_outermost_atoms_Å": 3.3, "sublattice": "B", "the_guest_lies": "in the site", "formation_energy_eV": {"rev-vdW-DF2": 1.23, "RPBE": 1.2, "BEEF-vdW": 1.23, "r²SCAN+rVV10": 1.34, "range": "0.14 eV, 11% of their mean size", "signs": "agree"}, "in_rev-vdW-DF2": {"move_off_the_site_Å": 0.02, "height_over_the_clean_face's_outermost_atoms_Å": -3.32, "nearest_neighbours_Å": {"N": [2.02, 2.03, 2.04], "Ta": [2.83, 2.89, 3.19]}, "bader_charge_e": 0.78, "largest_move_of_a_film_atom_Å": 0.03, "it_and_its_neighbours_Å": "Mo 0.00 0.00 -3.32; N 1.67 -1.14 -3.31; N -1.68 -0.61 -2.38; N 0.00 1.81 -4.26; Ta 0.82 1.23 -0.91; Ta -0.90 -1.29 -5.75; Ta -0.97 -1.32 -0.59"}}, {"site_under_the_outermost_atoms_Å": 3.7, "sublattice": "A", "the_guest_lies": "in the site", "formation_energy_eV": {"rev-vdW-DF2": 2.0, "RPBE": 1.99, "BEEF-vdW": 2.01, "r²SCAN+rVV10": 2.14, "range": "0.15 eV, 7% of their mean size", "signs": "agree"}, "in_rev-vdW-DF2": {"move_off_the_site_Å": 0.01, "height_over_the_clean_face's_outermost_atoms_Å": -3.71, "nearest_neighbours_Å": {"N": [2.13, 2.15, 2.15, 2.16, 2.17, 2.18], "Ta": [2.92, 2.96, 3.0, 3.0, 3.0]}, "bader_charge_e": 1.36, "largest_move_of_a_film_atom_Å": 0.03, "it_and_its_neighbours_Å": "Mo 0.00 0.00 -3.71; N -0.98 0.32 -1.84; N 0.70 1.99 -3.32; N 1.63 -0.44 -2.38; N -1.86 -0.94 -4.26; N -0.19 0.70 -5.75; N 0.74 -1.73 -4.80; Ta -0.89 -1.31 -6.16; Ta 0.91 1.36 -1.24; Ta -2.86 0.41 -2.89; Ta 1.43 2.08 -5.34; Ta 1.44 -2.51 -2.90"}}], "run_times": ["rev-vdW-DF2 single points on a crystal at several volumes in VASP, 3 runs (1 to 6 atoms): 353 to 472 s each on 16 vCPUs (AMD EPYC).", "RPBE single points on a crystal at several volumes in VASP, 3 runs (1 to 6 atoms): 25 to 100 s each on 16 vCPUs (AMD EPYC).", "BEEF-vdW single points on a crystal at several volumes in VASP, 3 runs (1 to 6 atoms): 386 to 478 s each on 16 vCPUs (AMD EPYC).", "r²SCAN+rVV10 single points on a crystal at several volumes in VASP, 3 runs (1 to 6 atoms): 94 to 345 s each on 16 vCPUs (AMD EPYC, Intel Xeon).", "a search with the learned potential PET-MAD, 5 runs (90 atoms): 62 to 115 s each on 16 vCPUs (AMD EPYC, Intel Xeon).", "rev-vdW-DF2 relaxation of a slab in VASP, with the learned potential PET-MAD choosing the steps, 7 runs (90 atoms): 577 to 997 s each on 16 vCPUs (AMD EPYC, Intel Xeon).", "rev-vdW-DF2 single point on a slab in VASP, with Bader's charges by critic2, 5 runs (90 atoms): 1,018 to 1,515 s each on 16 vCPUs (AMD EPYC, Intel Xeon).", "RPBE, BEEF-vdW and r²SCAN+rVV10 single points on a slab in VASP, 5 runs (90 atoms): 3,276 to 7,815 s each on 16 vCPUs (AMD EPYC, Intel Xeon).", "rev-vdW-DF2 test for spin in VASP, 5 runs (90 atoms): 1,003 to 2,083 s each on 16 vCPUs (AMD EPYC, Intel Xeon)."]}